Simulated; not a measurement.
{"formula": "C16H20N6O8Zn", "space_group": "P-1", "property": "band gap", "method": {"name": "HSE06, without phonons or spin–orbit coupling, but for the values that name the coupling", "program": "dft", "known_error": ""}, "notes": ["HSE06's band edges were sought on its k-mesh, at points where the ground state's bands lie at or near their edges, and where its own levels pointed to a narrower gap. So a place that symmetry doesn't fix is usually taken from those bands, and is only rough.", "Coordinates of k are in the reciprocal axes of the conventional cell."], "structure": {"cell": {"a": 7.399, "b": 7.495, "c": 8.619, "alpha": 84.87, "beta": 72.45, "gamma": 69.47}, "sites": [["Zn", "1a", 0, 0, 0], ["C", "2i", 0.0621, 0.2422, 0.4399], ["C", "2i", 0.1059, 0.6549, 0.4416], ["C", "2i", 0.1376, 0.7126, 0.2788], ["C", "2i", 0.15, 0.0225, 0.6475], ["C", "2i", 0.1942, 0.0753, 0.4847], ["C", "2i", 0.2753, 0.8411, 0.6953], ["C", "2i", 0.3144, 0.5955, 0.1508], ["C", "2i", 0.3702, 0.9512, 0.3691], ["O", "2i", 0.1762, 0.4509, 0.7978], ["O", "2i", 0.224, 0.7886, 0.8442], ["O", "2i", 0.2189, 0.1317, 0.0017], ["O", "2i", 0.4244, 0.9881, 0.22], ["N", "2i", 0.0106, 0.872, 0.2358], ["N", "2i", 0.4339, 0.7295, 0.5872], ["N", "2i", 0.4743, 0.7902, 0.4305], ["H", "2i", 0.0898, 0.2884, 0.3147], ["H", "2i", 0.1651, 0.3725, 0.894], ["H", "2i", 0.1959, 0.5647, 0.8277], ["H", "2i", 0.217, 0.5285, 0.4705], ["H", "2i", 0.2701, 0.0935, 0.0972], ["H", "2i", 0.2653, 0.5114, 0.0849], ["H", "2i", 0.3793, 0.6852, 0.0616], ["H", "2i", 0.3447, 0.0865, 0.9105], ["H", "2i", 0.4013, 0.3046, 0.6494], ["H", "2i", 0.4267, 0.4968, 0.2041]], "relaxed_in": "r²SCAN+rVV10", "starting_structure": "a measured one from the Crystallography Open Database"}, "values": {"band_gap_eV": 3.11, "gap_type": "indirect", "valence_top_at": "zone-boundary point k = (0.5, 0.5, 0)", "conduction_bottom_at": "zone-boundary point k = (0.5, 0, 0)", "least_direct_gap_eV": 3.17, "least_direct_gap_at": "near k = (0.57, 0.12, 0.18)", "band_gap_with_spin_orbit_eV": 3.11}, "ground_state": {"method": "r²SCAN+rVV10", "program": "dft", "energy_above_hull_meV_per_atom": 169, "band_gap_eV": 2.27, "magnetic_order": "none"}, "notes_on_the_results": {"notes": ["Spin–orbit coupling doesn't change the gap in r²SCAN on this structure, and so is taken not to change HSE06's.", "The remaining notes are on the crystal's structure and ground state.", "Its volume ends 7% smaller than in the measured structure from which it began. The calculation leaves out thermal and zero-point expansion."]}, "run_times": {"this_property": ["HSE06 single point with band energies (51 atoms, 3×3×3 k-mesh, bands at 8 k-points): 43 s on 32 vCPUs (Intel Xeon).", "r²SCAN single point, 2 runs (51 atoms): 7 s (3×3×3 k-mesh) and 10 s (100 k-points) on 16 vCPUs.", "r²SCAN single point with band energies, 3 runs (51 atoms, 3×3×3 k-mesh): from 5 s (bands at 15 k-points) to 41 s (bands at 115 k-points) on 16 vCPUs, summing to 59 s.", "r²SCAN+SOC single point with band energies (51 atoms, 3×3×3 k-mesh, with a search for the band edges over many further k-points): 22 s on 16 vCPUs (AMD EPYC).", "Together these used 49 vCPU-minutes.", "Of these, the runs added for a study of the band edges with spin–orbit coupling (methods run: r²SCAN, r²SCAN+SOC) used 26 vCPU-minutes.", "A calculation may also rest on runs that weren't added for it."]}}